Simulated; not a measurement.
{"formula": "Sc5HfRh4", "space_group": "P4/mmm", "property": "plasma frequency and Fermi velocity", "method": {"name": "r²SCAN", "program": "The DFT code and BoltzTraP2 26.3.1", "known_error": "In our tests on 28 metals, its plasma frequencies missed the measured ones by 13% in the median and were mostly too high, most of all in the magnets Fe and FeSn, at 1.7 and 2.6 times the measured."}, "notes": ["BoltzTraP2 interpolated the bands from 15741 irreducible k-points. The sums over the Fermi surface are at 300 K, without spin–orbit coupling. The plasma frequency is Drude's, unscreened. All electrons are taken to have one mean free path λ, which isn't calculated. Correlations that make electrons heavier are left out.", "These are the figures of the magnetic order that is given, and can change much with that order."], "caution": "The crystal's structure or ground state is in some doubt; see the notes after the results.", "values": {"plasma_frequency_eV": 3.57, "rms_fermi_velocity_1e5_m_per_s": 4.01, "resistivity_times_mean_free_path_1e-16_ohm_m2": 17.3, "lowest_plasma_frequency_eV": 2.77, "highest_plasma_frequency_eV": 3.91, "resistivity_times_mean_free_path_along_best_axis_1e-16_ohm_m2": 15.2, "resistivity_times_mean_free_path_along_worst_axis_1e-16_ohm_m2": 24.2}, "structure": {"cell": {"a": 3.212, "c": 17.3}, "sites": [["Sc", "1a", 0, 0, 0], ["Sc", "2g", 0, 0, 0.186], ["Sc", "2g", 0, 0, 0.3711], ["Hf", "1d", 0.5, 0.5, 0.5], ["Rh", "2h", 0.5, 0.5, 0.0929], ["Rh", "2h", 0.5, 0.5, 0.2782]], "relaxed_in": "r²SCAN", "starting_structure": "a calculated one from the Alexandria database"}, "ground_state": {"method": "r²SCAN", "program": "dft", "energy_above_hull_meV_per_atom": 39, "magnetic_order": "antiferromagnetic", "kind_of_order_is_decided_in_this_method": false}, "notes_on_the_results": {"notes": ["The plasma frequency is 3.91 eV in the ab plane and 2.77 along c, with a root mean square of 3.57. On their own k-mesh, these sums have 0.54 states per eV and atom at the Fermi level.", "The resistivity times λ is 15.2 × 10⁻¹⁶ Ω m² in the ab plane and 24.2 along c, with a harmonic mean of 17.3.", "The remaining notes are on the crystal's structure and ground state.", "The magnetic order is undecided, since the lowest states are too close to rank with confidence. Only some starts reach its moments, and DFT often gives such a metal moments that the real one lacks, so this one's may not be real."]}, "run_times": {"this_property": ["r²SCAN single point with band energies, 90 runs (20 atoms, 256 k-points, spin-polarised): from 51 s (bands at 30 k-points) to 3.2 min (bands at 350 k-points) on 16 vCPUs (AMD EPYC), summing to 3.7 h.", "BoltzTraP2, band interpolation and Boltzmann transport, 6 runs (20 atoms): from 5 s (24 bands, 30 irreducible k-points) to 63 s (26 bands, 2,658 irreducible k-points) on 4 vCPUs (AMD EPYC), summing to 1.7 min.", "BoltzTraP2, band interpolation and Boltzmann transport, 2 runs (20 atoms, 26 bands): 7.8 min (7,567 irreducible k-points) and 24 min (15,741 irreducible k-points) on 32 vCPUs.", "Together these used 76 vCPU-hours."]}}